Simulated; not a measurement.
{"formula": "Ti3Ir", "space_group": "Fm-3m", "property": "Mössbauer parameters", "of": {"nucleus": "193Ir"}, "method": {"name": "r²SCAN", "program": "dft", "known_error": "These runs use the DFT code's usual PAW data, as the ground state did."}, "notes": ["The hyperfine field rests on the calculated magnetic order, leaves out its orbital and dipolar parts, which can be as large, and isn't given as a value. It has hardly been tested at this nucleus, and may be several times off.", "Spin–orbit coupling is left out, which can move the gradients at and beside Ir. In our tests it moved some heavy elements' by next to nothing, and Bi's in Bi₂Se₃ by over half.", "The gradients are those of the magnetic state, whose order, uneven filling of the orbitals or slight distortion can give a site a gradient or an asymmetry that the structure's symmetry forbids.", "The remaining notes are on the crystal's structure and ground state.", "r²SCAN can give a metal moments that are too large, or that the real one lacks, and can choose the wrong order."], "caution": "The crystal's structure or ground state is in some doubt; see the notes after the results.", "values": {"sites": {"Ir": {"isomer_shift_mm_per_s": 1.72, "quadrupole_splitting_mm_per_s": -0.16, "Vzz_1e21_V_per_m2": -1.02, "asymmetry": 0, "Vzz_axis": "along ⟨111⟩ (towards a neighbouring Ti)", "contact_hyperfine_field_T": null}}}, "structure": {"cell": {"a": 6.3}, "sites": [["Ti", "4a", 0, 0, 0], ["Ti", "8c", 0.25, 0.25, 0.25], ["Ir", "4b", 0.5, 0.5, 0.5]], "relaxed_in": "r²SCAN", "starting_structure": "a calculated one from the Open Quantum Materials Database"}, "ground_state": {"method": "r²SCAN", "program": "dft", "energy_above_hull_meV_per_atom": 0, "magnetic_order": "antiferromagnetic"}, "notes_on_the_results": {"notes": ["The parameters are for atoms at rest. Velocities are for the γ ray of 73 keV. The splitting has the sign of eQVzz, for the ground level's tabulated quadrupole moment Q of +751 mb (Stone, IAEA, INDC(NDS)-0833, 2021).", "At Ir the calculation gives a contact hyperfine field of zero.", "By Löwdin's projections in the DFT code, Ir's d orbitals hold 7.92 electrons, and dxy + dx²−y² − (dxz + dyz)/2 − dz² is 0.00, with z along the axis of Vzz. These counts move charge from anions to cations, so they compare only between sites with like neighbours, and to about 0.03 electron. A positive imbalance makes Vzz more positive, but uneven p orbitals, which aren't counted, often outweigh it.", "The isomer shift is against Ir metal, from the density at the nucleus by a straight line that is fitted to the measured shifts of 7 sites. So few sites make the known error itself unsure, and five of them are complex ions, which we calculated in salts of our own choice.", "The structure's symmetry would allow no gradient at Ir, but the magnetic order, or a distortion too slight to be shown, breaks that symmetry.", "The remaining notes are on the crystal's structure and ground state.", "In its magnetic order, a distortion strains the crystal by up to 0.6%, which is averaged out in the structure that is given."]}, "run_times": {"this_property": ["r²SCAN single point with electric field gradients (8 atoms, 4,000 k-points, spin-polarised): 2.0 min on 16 vCPUs (Intel Xeon).", "r²SCAN single point with electric field gradients on a coarser k-mesh as a check (8 atoms, 1,372 k-points, spin-polarised): 88 s on 4 vCPUs (Intel Xeon).", "r²SCAN single point (8 atoms, 1,728 k-points, spin-polarised): 25 s on 16 vCPUs (AMD EPYC).", "Together these used 45 vCPU-minutes."]}}